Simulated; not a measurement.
{"formula": "BaIrSn", "space_group": "P2_1/c", "property": "orbital make-up of the electronic states", "method": {"name": "r²SCAN, with Löwdin's projections of the states", "program": "our DFT code", "known_error": "In our tests on 61 crystals, our DFT code and VASP agreed within 0.05 eV on a centre and 1 point on a share nine times in ten, but another choice of orbitals often changes a share by 10 to 60% of itself, and typically moves a centre by 0.1 eV, or by 0.3 for an early metal's d and 0.7 for a metal's p."}, "notes": ["Our DFT code projects the states on free atoms' orbitals, made orthogonal by Löwdin's method, and our own script averages over energy, so counts and shares are approximate.", "A shell's centre is the mean energy of the middle 80% of its filled states, over all its element's atoms, and its marks are the means around their 10% and 90% points. Its count includes its share of the bonds, so a formally empty shell has one too.", "Energies are from the Fermi level, and states are counted down to −12 eV, or −17 for Ba 5p, Sn 5s and Sn 5p. A shell may have gaps between its marks, so its centre is a mean and needn't be a level. Weight in a distant band can pull a mark far out, and the centre too.", "Densities of states are of both spins, and are converged to about 5%, except beside narrow peaks and in dips. Those at the Fermi level are averaged over about 0.1 eV, so beside a steep edge they take in its tail.", "The rest of the states lies in shells that aren't named, such as most elements' outer s, or in no orbital, as between the atoms. Most metals' empty p shells aren't projected on, so their neighbours' counts and shares take in part of that weight.", "The empty d shell of Ba is projected on for the shares, and not for the counts.", "The d shell of Ba is wide enough to take in part of the neighbours' states, so its weight at the Fermi level can be too high.", "These states are calculated without spin–orbit coupling, which would split Ba 5p, Ir 5d and Sn 5p."], "structure": {"cell": {"a": 6.845, "b": 7.192, "c": 8.659, "beta": 123.36}, "sites": [["Ba", "4e", 0.2018, 0.1355, 0.415], ["Ir", "4e", 0.379, 0.6096, 0.3307], ["Sn", "4e", 0.3016, 0.6396, 0.5932]], "relaxed_in": "r²SCAN", "starting_structure": "a calculated one from the Alexandria database"}, "values": {"filled_shells": {"Ba 5p": {"electrons_per_atom": 6.0, "centre_eV": -13.58, "lower_mark_eV": -13.8, "upper_mark_eV": -13.3}, "Ir 5d": {"electrons_per_atom": 8.4, "centre_eV": -2.04, "lower_mark_eV": -3.6, "upper_mark_eV": -1.0}, "Sn 5s": {"electrons_per_atom": 1.6, "centre_eV": -7.48, "lower_mark_eV": -8.4, "upper_mark_eV": -3.7}, "Sn 5p": {"electrons_per_atom": 3.1, "centre_eV": -2.43, "lower_mark_eV": -4.6, "upper_mark_eV": -0.4}}, "states_at_the_fermi_level_per_eV_per_atom": 0.5, "mean_states_per_eV_per_atom_in_ranges_from_the_fermi_level": {"−1.5 to 0 eV": 0.85, "−0.3 to 0 eV": 0.69, "0 to 0.3 eV": 0.49, "0 to 1.5 eV": 0.43}, "shares_at_the_fermi_level_percent": {"Sn 5p": 36, "Ir 5d": 34, "Ba 5d": 19, "Sn 5s": 2, "the rest": 9}, "states_at_the_fermi_level_per_eV_per_atom_of_its_element": {"Ba 5d": 0.29, "Ir 5d": 0.51, "Sn 5s": 0.03, "Sn 5p": 0.53}}, "ground_state": {"method": "r²SCAN", "program": "our DFT code", "energy_above_hull_meV_per_atom": 30, "magnetic_order": "none"}, "notes_on_the_results": {"notes": ["Within 1.5 eV of the Fermi level the density of states, per eV and atom and averaged over about 0.1 eV, is highest (2.50) at −1.45 eV. It stays above half of that from −2.08 to −1.27 eV, which reaches beyond those 1.5 eV. Within 1.5 eV of the Fermi level it is lowest (0.30) at +0.95 eV.", "The remaining notes are on the crystal's structure and ground state.", "Another structure of this formula, one from Alexandria in space group C2/m, lies 8 meV per atom below the crystal."]}, "run_times": {"this_property": ["Our DFT code, r²SCAN single point with density of states, 2 runs (12 atoms, 150 k-points, 810-point k-mesh for the density of states): 79 to 90 s each on 16 vCPUs (Intel Xeon).", "Of these, the runs added for the analysis of the shells (methods run: r²SCAN) used 21 vCPU-minutes.", "Of these, the runs added for the analysis of the Fermi level (methods run: r²SCAN) used 24 vCPU-minutes.", "A calculation may also rest on runs that weren't added for it."]}}